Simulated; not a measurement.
{"formula": "LiAlSi2O6", "space_group": "C2/c", "property": "the elastic constants, and the bulk, shear and Young's moduli", "method": {"name": "small strains, starting from the crystal as relaxed in optB86b-vdW", "program": "VASP 6.6.1", "run_in": "optB86b-vdW", "as_run": ["VASP strained the relaxed crystal, in optB86b-vdW."], "in_general": "The cell is strained slightly along each independent direction, its atoms are relaxed, and the elastic constants are read from the stresses, in the ground state's own method and magnetic order. The moduli are Hill's means for a dense polycrystal at 0 K. They say how a perfect crystal gives at first, and nothing of when it yields or breaks. Our DFT code, VASP or ABINIT gives the forces and stresses, and our own scripts fit the constants to them. Outside our DFT code they also relax the atoms, and they correct VASP's stress for its cutoff."}, "notes": ["VASP strained the relaxed crystal, in optB86b-vdW."], "values": {"bulk_modulus_in_GPa": 139, "shear_modulus_in_GPa": 80, "Young's_modulus_in_GPa": 201}, "structure": {"cell": {"a": 9.552, "b": 8.412, "c": 5.248, "beta": 110.37}, "sites": [["Li", "4e", 0, 0.2254, 0.25], ["Al", "4e", 0, 0.5925, 0.25], ["Si", "8f", 0.2067, 0.094, 0.7421], ["O", "8f", 0.1086, 0.4163, 0.1421], ["O", "8f", 0.1359, 0.2688, 0.7009], ["O", "8f", 0.1432, 0.0174, 0.4346]], "relaxed_in": "optB86b-vdW", "starting_structure": "a measured one from the Crystallography Open Database"}, "notes_on_the_results": {"notes": ["Elastic constants in GPa (atoms relaxed under strains of about 1%, x along a and y in the plane of a and b): C₁₁ = 216, C₁₂ = 91.7, C₁₃ = 101, C₂₂ = 218, C₂₃ = 88.3, C₃₃ = 267, C₄₄ = 95.9, C₅₅ = 96.8, C₆₆ = 79.2, C₁₅ = 32.0, C₂₅ = 1.5, C₃₅ = −13.3, C₄₆ = 1.0.", "A polycrystal, by Hill's mean: bulk modulus 139 GPa, shear modulus 79.6 GPa, Young's modulus 201 GPa, Poisson's ratio 0.26."]}, "run_times": {"this_calculation": ["The learned potential PET-OMat, finite-difference Hessian to precondition DFT's relaxation, 9 runs (20 atoms): 8 to 12 s each on 4 vCPUs (AMD EPYC), summing to 95 s.", "VASP, optB86b-vdW relaxation in a fixed cell for the elastic constants, 9 runs (20 atoms, 96 k-points): from 83 s to 4.4 min (both of those: 3 steps) on 32 vCPUs, summing to 26 min.", "Together these used 14 vCPU-hours."]}}